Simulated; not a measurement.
{"material": "Ti₅Ge₃ on 6H-SiC(000-1)", "family": "contacts to silicon carbide", "design": {"semiconductor": "6H-SiC", "face": "(000-1)", "contact": "Ti5Ge3"}, "name": "Ti₅Ge₃ on 6H-SiC(000-1)", "semiconductor": "6H-SiC", "semiconductor_face": "(000-1)", "contact": "Ti5Ge3", "contact_structure": "Mn₅Si₃ type", "contact_space_group": "P6_3/mcm", "spin": "none, so any magnetic order is left out", "terminating_element": null, "segregated_element": null, "method": "Periodic cells of alternating semiconductor and contact, each with two interfaces and its own orientation of the contact, which takes the strain. The learned potential PET-MAD chose each cell's endings and arrangement. Our DFT code then relaxed all but the semiconductor's middle in r²SCAN (PAW, 480 eV). A barrier joins r²SCAN's Fermi level to the bulk's HSE06 band edges through the electrostatic potential in that middle, with spin–orbit coupling in the valence edge. It is the named face's, and the interface energy is the mean of that face's and the opposite one's. The interface energy is against the bulk semiconductor and the strained contact, whose strain energy is the learned potential's, at the chemical potentials given, which are in the middle of any range that is left free, and against the pure element for any added atoms. That with no reservoir has each cell at the potentials that favour it least, of those that the two crystals allow. A relaxation has settled once its forces are under 0.12 eV/Å and the next step promises under 0.03 eV, or once they are under 0.35 eV/Å and two steps have gained under 0.03 eV.", "check_against_measurements": {"summary": "This method failed its comparison with measurements on such contacts. Against 8 published barriers of cleanly laid or reacted contacts on bare 6H-SiC, it was 0.39 eV off (root mean square), and 0.18 eV too high on average. Seven more, on oxygen-covered 3C-SiC, were 0.71 eV too low. Over all 15, the difference between two contacts was 0.51 eV off, which is worse than the 0.41 eV of predicting none, and had the right sign in only 12 of 23 pairs that differ by 0.2 eV or more. Most compounds, and interface energies, are unchecked. The calculated gaps are 0.11 to 0.14 eV under the measured ones in Hara's thesis (Kyoto University). So these values are this method's, and aren't known to be a real contact's.", "properties": {}}, "notes": ["with one cell, the barrier is that of the arrangement found, and another search could give a different one", "on this polar face the barrier is rough, as the potential's slope in the semiconductor's middle is followed in a straight line to the face", "every interface is clean and at 0 K; the search lets the outer 3 to 4 Å of each crystal mix, which for a reactive metal can take up most or all of the contact, as that may be only 11 Å thick", "the search is short and can miss the lowest arrangement, and the barriers have no image lowering or band bending", "the k-mesh is shifted to leave out the zone's centre, so states at a band's very edge aren't sampled; a negative barrier means that the Fermi level lies in the band, and its size is rough", "VASP supplied the band edges' small steps from the k-mesh to the true extrema, and the spin–orbit shift", "the search could add or remove outer atoms, so the element that meets the contact needn't be the one that usually ends this face"], "electron_barrier_eV": 1.14, "hole_barrier_eV": 1.77, "hse06_band_gap_eV": 2.91, "interface_energy_J_per_m2": 1.87, "interface_energy_with_no_reservoir_J_per_m2": 2.39, "values_are": "means over the cells", "cells_without_a_result": 0, "barrier_standard_error_eV": 0.27, "barrier_standard_error_is": "from the 0.27 eV by which such a contact's cells usually scatter", "chemical_potentials_against_the_elements_eV": {"Si": -0.36, "C": -0.36, "Ti": -0.61, "Ge": -1.01}, "cells": [{"contact_face": "(11-20)", "contact_strains_percent": [2.6, -5.9], "area_angstrom2": 65.6, "formula": "C73Ge18Si73Ti37", "electron_barrier_eV": 1.14, "hole_barrier_eV": 1.77, "interface_energy_J_per_m2": 1.87, "rough_electron_barrier_at_the_opposite_face_eV": 0.64, "k_mesh": [6, 2, 1], "largest_force_eV_per_angstrom": 0.093, "relaxation_settled": true, "thickest_mixed_layer_angstrom": 1.0, "contact_atoms": 55, "contact_atoms_over_3.6_angstrom_from_the_semiconductors": 32, "structure_from_the_learned_potential": {"lattice_angstrom": [[4.615, 2.664, 0.0], [-6.153, 10.658, 0.0], [1.993, -2.495, 36.493]], "species": ["Ge", "Ti", "Ti", "Ge", "Ge", "Ti", "Ti", "Ge", "Ge", "Ti", "Ti", "Ge", "Si", "Ti", "Ti", "Ti", "Ti", "Ti", "Si", "Si", "Si", "Si", "Si", "Si", "Si", "Si", "C", "C", "C", "C", "C", "C", "C", "C", "Si", "Si", "Si", "Si", "Si", "Si", "Si", "Si", "C", "C", "C", "C", "C", "C", "C", "C", "Si", "Si", "Si", "Si", "Si", "Si", "Si", "Si", "C", "C", "C", "C", "C", "C", "C", "C", "Si", "Si", "Si", "Si", "Si", "Si", "Si", "Si", "C", "C", "C", "C", "C", "C", "C", "C", "Si", "Si", "Si", "Si", "Si", "Si", "Si", "Si", "C", "C", "C", "C", "C", "C", "C", "C", "Si", "Si", "Si", "Si", "Si", "Si", "Si", "Si", "C", "C", "C", "C", "C", "C", "C", "C", "Si", "Si", "Si", "Si", "Si", "Si", "Si", "Si", "C", "C", "C", "C", "C", "C", "C", "C", "Si", "Si", "Si", "Si", "Si", "Si", "Si", "Si", "C", "C", "C", "C", "C", "C", "C", "C", "Si", "Si", "Si", "Si", "Si", "Si", "Si", "Si", "C", "C", "C", "C", "C", "C", "C", "C", "Ti", "Ti", "Ti", "Ti", "Ti", "Ti", "C", "Ti", "Ti", "Ge", "Ge", "Ge", "Ti", "Ti", "Ge", "Ge", "Ge", "Ti", "Ti", "Ti", "Ti", "Ti", "Ti", "Ti", "Ti", "Ge", "Ge", "Ge", "Ti", "Ti", "Ge", "Ge", "Ge", "Ti", "Ti", "Ti", "Ti", "Ti", "Ti"], "cartesian_positions_angstrom": [[-3.944, 8.444, -15.557], [2.051, 3.242, -15.449], [0.587, 5.602, -15.405], [0.27, 0.982, -14.75], [-2.27, 5.156, -14.684], [-1.638, 9.846, -14.71], [-1.182, 2.956, -14.188], [-2.85, 12.032, -14.177], [-0.377, 7.636, -14.106], [-4.31, 9.797, -13.42], [-3.603, 7.104, -13.323], [0.962, 4.183, -13.125], [-1.885, 8.789, -12.442], [3.357, 3.43, -12.368], [1.475, 6.596, -12.325], [1.397, 1.5, -12.354], [-1.312, 6.053, -12.26], [-1.679, 11.283, -12.093], [-4.534, 9.784, -10.548], [-3.137, 7.094, -10.481], [1.506, 4.442, -10.443], [-1.516, 4.432, -10.354], [0.002, 7.145, -10.326], [-0.024, 1.835, -10.331], [3.07, 1.799, -10.316], [-1.55, 9.639, -10.228], [-1.52, 11.516, -9.826], [-1.554, 6.235, -9.801], [1.548, 6.21, -9.791], [1.524, 0.894, -9.799], [3.063, 3.587, -9.788], [0.012, 3.585, -9.728], [-3.128, 8.835, -9.705], [0.023, 8.871, -9.668], [-1.528, 11.534, -7.9], [-1.542, 6.23, -7.889], [1.535, 0.888, -7.892], [1.544, 6.221, -7.878], [3.073, 3.566, -7.874], [0.01, 3.57, -7.851], [-3.1, 8.866, -7.846], [0.01, 8.88, -7.812], [-1.54, 13.318, -7.284], [-3.079, 10.662, -7.271], [-1.534, 2.671, -7.258], [0.002, 5.346, -7.258], [1.544, 2.665, -7.262], [-3.059, 5.324, -7.243], [-1.545, 7.991, -7.24], [-0.015, 10.657, -7.22], [-4.622, 7.997, -5.334], [-3.075, 10.661, -5.36], [-3.068, 5.326, -5.343], [-1.54, 7.991, -5.344], [-1.536, 2.665, -5.35], [0.002, 5.337, -5.351], [0.0, -0.001, -5.362], [1.541, 2.663, -5.354], [-1.544, 11.551, -4.722], [1.537, 0.887, -4.732], [0.003, 8.879, -4.721], [-3.078, 8.885, -4.722], [1.542, 6.215, -4.722], [-1.536, 6.217, -4.718], [3.079, 3.552, -4.73], [0.002, 3.556, -4.73], [-1.538, 11.546, -2.831], [1.538, 0.888, -2.831], [0.0, 8.882, -2.831], [-3.077, 8.882, -2.831], [1.538, 6.217, -2.831], [-1.538, 6.217, -2.831], [3.077, 3.553, -2.831], [0.0, 3.553, -2.831], [-3.077, 12.434, -2.204], [0.0, 1.776, -2.204], [-1.538, 9.77, -2.204], [-4.615, 9.77, -2.204], [0.0, 7.105, -2.204], [-3.077, 7.105, -2.204], [1.538, 4.441, -2.204], [-1.538, 4.441, -2.204], [-3.077, 12.434, -0.317], [0.0, 1.776, -0.317], [-1.538, 9.77, -0.317], [-4.615, 9.77, -0.317], [0.0, 7.105, -0.317], [-3.077, 7.105, -0.317], [1.538, 4.441, -0.317], [-1.538, 4.441, -0.317], [-4.615, 7.993, 0.307], [-3.077, 10.658, 0.307], [-3.077, 5.329, 0.307], [-1.538, 7.993, 0.307], [-1.538, 2.664, 0.307], [0.0, 5.329, 0.307], [0.0, 0.0, 0.307], [1.538, 2.664, 0.307], [-4.615, 7.993, 2.2], [-3.077, 10.658, 2.2], [-3.077, 5.329, 2.2], [-1.538, 7.993, 2.2], [-1.538, 2.664, 2.2], [0.0, 5.329, 2.2], [0.0, 0.0, 2.2], [1.538, 2.664, 2.2], [-3.077, 12.434, 2.831], [0.0, 1.776, 2.831], [-1.538, 9.77, 2.831], [-4.615, 9.77, 2.831], [0.0, 7.105, 2.831], [-3.077, 7.105, 2.831], [1.538, 4.441, 2.831], [-1.538, 4.441, 2.831], [-3.076, 12.433, 4.717], [0.004, 1.774, 4.718], [-1.535, 9.764, 4.716], [-4.613, 9.771, 4.718], [-0.005, 7.1, 4.718], [-3.078, 7.102, 4.717], [1.537, 4.443, 4.716], [-1.54, 4.438, 4.717], [-1.537, 11.542, 5.343], [1.544, 0.89, 5.36], [0.003, 8.874, 5.349], [-3.077, 8.882, 5.346], [1.536, 6.22, 5.349], [-1.547, 6.21, 5.349], [3.075, 3.553, 5.343], [0.002, 3.548, 5.346], [3.068, 3.56, 7.22], [-1.533, 11.531, 7.22], [-3.075, 8.88, 7.23], [0.001, 3.55, 7.23], [1.53, 6.23, 7.236], [0.01, 8.864, 7.236], [-1.56, 6.201, 7.236], [-4.6, 11.552, 7.252], [-6.154, 10.654, 7.818], [-1.542, 7.985, 7.829], [-0.006, 5.325, 7.83], [-1.544, 2.671, 7.84], [-4.609, 7.98, 7.84], [1.541, 2.675, 7.884], [-3.063, 10.65, 7.884], [1.529, 7.984, 7.923], [-1.577, 13.295, 9.682], [-1.541, 7.955, 9.699], [-0.031, 5.34, 9.7], [3.031, 5.351, 9.726], [-0.001, 10.6, 9.726], [1.608, 2.734, 9.792], [-2.977, 10.676, 9.793], [1.515, 7.975, 9.886], [-4.589, 11.557, 10.351], [-1.462, 11.551, 10.409], [3.121, 3.609, 10.408], [-1.522, 6.223, 10.432], [-0.04, 3.576, 10.43], [-3.073, 8.825, 10.433], [-0.073, 8.856, 10.451], [1.485, 6.159, 10.452], [0.108, 1.709, 11.696], [-4.61, 9.898, 11.698], [-1.728, 8.167, 12.269], [0.056, 5.053, 12.269], [0.434, 9.634, 12.374], [2.397, 6.202, 12.383], [-1.612, 13.273, 12.706], [2.664, 3.262, 13.211], [-1.976, 11.324, 13.213], [-2.076, 5.894, 13.431], [-0.125, 2.858, 13.964], [-3.718, 9.117, 13.958], [0.282, 7.256, 14.272], [-5.097, 11.26, 14.399], [1.493, 5.138, 14.675], [-0.929, 9.375, 14.671], [-2.796, 12.588, 15.367], [-1.263, 4.671, 15.484], [-2.712, 7.224, 15.467], [-0.579, 11.482, 16.236], [1.196, 3.072, 16.289], [-2.877, 10.154, 16.283], [3.495, 4.393, 16.249], [1.05, 5.948, 17.122], [-0.432, 8.572, 17.11], [-5.09, 11.266, 17.188], [-3.215, 8.079, 17.826], [-0.778, 3.788, 17.854], [-2.788, 12.586, 18.086], [-2.012, 5.926, 18.264], [-1.532, 10.525, 18.594], [2.183, 4.026, 18.618], [0.279, 7.244, 19.167], [-4.315, 10.019, 19.308], [0.326, 1.851, 19.357], [2.467, 6.14, 20.129], [-1.89, 8.444, 20.13], [0.201, 4.729, 20.155], [0.461, 9.74, 20.074]]}, "structure_relaxed_in_r2scan": {"lattice_angstrom": [[4.615, 2.664, 0.0], [-6.153, 10.658, 0.0], [1.999, -2.489, 36.479]], "species": ["Ge", "Ti", "Ti", "Ge", "Ge", "Ti", "Ti", "Ge", "Ge", "Ti", "Ti", "Ge", "Si", "Ti", "Ti", "Ti", "Ti", "Ti", "Si", "Si", "Si", "Si", "Si", "Si", "Si", "Si", "C", "C", "C", "C", "C", "C", "C", "C", "Si", "Si", "Si", "Si", "Si", "Si", "Si", "Si", "C", "C", "C", "C", "C", "C", "C", "C", "Si", "Si", "Si", "Si", "Si", "Si", "Si", "Si", "C", "C", "C", "C", "C", "C", "C", "C", "Si", "Si", "Si", "Si", "Si", "Si", "Si", "Si", "C", "C", "C", "C", "C", "C", "C", "C", "Si", "Si", "Si", "Si", "Si", "Si", "Si", "Si", "C", "C", "C", "C", "C", "C", "C", "C", "Si", "Si", "Si", "Si", "Si", "Si", "Si", "Si", "C", "C", "C", "C", "C", "C", "C", "C", "Si", "Si", "Si", "Si", "Si", "Si", "Si", "Si", "C", "C", "C", "C", "C", "C", "C", "C", "Si", "Si", "Si", "Si", "Si", "Si", "Si", "Si", "C", "C", "C", "C", "C", "C", "C", "C", "Si", "Si", "Si", "Si", "Si", "Si", "Si", "Si", "C", "C", "C", "C", "C", "C", "C", "C", "Ti", "Ti", "Ti", "Ti", "Ti", "Ti", "C", "Ti", "Ti", "Ge", "Ge", "Ge", "Ti", "Ti", "Ge", "Ge", "Ge", "Ti", "Ti", "Ti", "Ti", "Ti", "Ti", "Ti", "Ti", "Ge", "Ge", "Ge", "Ti", "Ti", "Ge", "Ge", "Ge", "Ti", "Ti", "Ti", "Ti", "Ti", "Ti"], "cartesian_positions_angstrom": [[-3.928, 8.452, -15.526], [2.034, 3.221, -15.437], [0.619, 5.614, -15.411], [0.224, 0.968, -14.757], [-2.26, 5.152, -14.689], [-1.624, 9.848, -14.692], [-1.208, 2.936, -14.125], [-2.865, 12.02, -14.165], [-0.352, 7.631, -14.114], [-4.311, 9.803, -13.392], [-3.654, 7.099, -13.279], [0.992, 4.196, -13.157], [-1.862, 8.78, -12.455], [3.352, 3.423, -12.327], [1.467, 6.612, -12.321], [1.398, 1.445, -12.348], [-1.325, 6.095, -12.255], [-1.684, 11.27, -12.103], [-4.513, 9.788, -10.581], [-3.155, 7.087, -10.48], [1.5, 4.441, -10.486], [-1.501, 4.426, -10.368], [-0.009, 7.15, -10.321], [-0.019, 1.84, -10.339], [3.078, 1.792, -10.32], [-1.552, 9.625, -10.232], [-1.516, 11.505, -9.832], [-1.554, 6.226, -9.788], [1.549, 6.212, -9.803], [1.526, 0.899, -9.788], [3.064, 3.586, -9.795], [0.018, 3.584, -9.73], [-3.123, 8.832, -9.693], [0.011, 8.866, -9.649], [-1.529, 11.531, -7.902], [-1.544, 6.228, -7.885], [1.537, 0.888, -7.892], [1.544, 6.22, -7.887], [3.071, 3.564, -7.883], [0.012, 3.571, -7.857], [-3.103, 8.863, -7.843], [0.004, 8.877, -7.804], [-1.542, 13.318, -7.284], [-3.08, 10.66, -7.265], [-1.533, 2.67, -7.261], [0.003, 5.345, -7.255], [1.544, 2.665, -7.258], [-3.062, 5.321, -7.239], [-1.549, 7.987, -7.226], [-0.017, 10.656, -7.212], [-4.624, 7.995, -5.334], [-3.077, 10.661, -5.359], [-3.068, 5.324, -5.344], [-1.543, 7.988, -5.34], [-1.538, 2.665, -5.356], [0.001, 5.336, -5.353], [-0.001, -0.002, -5.365], [1.541, 2.664, -5.356], [-1.544, 11.55, -4.72], [1.535, 0.888, -4.73], [0.002, 8.878, -4.718], [-3.079, 8.885, -4.719], [1.541, 6.215, -4.721], [-1.536, 6.215, -4.715], [3.079, 3.553, -4.73], [0.001, 3.554, -4.73], [-1.538, 11.546, -2.831], [1.538, 0.888, -2.831], [0.0, 8.882, -2.831], [-3.077, 8.882, -2.831], [1.538, 6.217, -2.831], [-1.538, 6.217, -2.831], [3.077, 3.553, -2.831], [0.0, 3.553, -2.831], [-3.077, 12.434, -2.204], [0.0, 1.776, -2.204], [-1.538, 9.77, -2.204], [-4.615, 9.77, -2.204], [0.0, 7.105, -2.204], [-3.077, 7.105, -2.204], [1.538, 4.441, -2.204], [-1.538, 4.441, -2.204], [-3.077, 12.434, -0.317], [0.0, 1.776, -0.317], [-1.538, 9.77, -0.317], [-4.615, 9.77, -0.317], [0.0, 7.105, -0.317], [-3.077, 7.105, -0.317], [1.538, 4.441, -0.317], [-1.538, 4.441, -0.317], [-4.615, 7.993, 0.307], [-3.077, 10.658, 0.307], [-3.077, 5.329, 0.307], [-1.538, 7.993, 0.307], [-1.538, 2.664, 0.307], [0.0, 5.329, 0.307], [0.0, 0.0, 0.307], [1.538, 2.664, 0.307], [-4.615, 7.993, 2.2], [-3.077, 10.658, 2.2], [-3.077, 5.329, 2.2], [-1.538, 7.993, 2.2], [-1.538, 2.664, 2.2], [0.0, 5.329, 2.2], [0.0, 0.0, 2.2], [1.538, 2.664, 2.2], [-3.077, 12.434, 2.831], [0.0, 1.776, 2.831], [-1.538, 9.77, 2.831], [-4.615, 9.77, 2.831], [0.0, 7.105, 2.831], [-3.077, 7.105, 2.831], [1.538, 4.441, 2.831], [-1.538, 4.441, 2.831], [-3.077, 12.433, 4.719], [0.002, 1.776, 4.721], [-1.537, 9.766, 4.719], [-4.613, 9.77, 4.722], [-0.005, 7.102, 4.721], [-3.078, 7.102, 4.719], [1.536, 4.442, 4.719], [-1.541, 4.44, 4.719], [-1.539, 11.544, 5.342], [1.542, 0.889, 5.358], [0.001, 8.877, 5.346], [-3.077, 8.882, 5.344], [1.535, 6.219, 5.346], [-1.546, 6.212, 5.348], [3.075, 3.552, 5.342], [0.001, 3.551, 5.344], [3.069, 3.562, 7.225], [-1.532, 11.532, 7.226], [-3.076, 8.877, 7.232], [-0.003, 3.553, 7.231], [1.53, 6.228, 7.237], [0.007, 8.866, 7.238], [-1.559, 6.204, 7.242], [-4.604, 11.551, 7.255], [-6.157, 10.655, 7.831], [-1.544, 7.988, 7.837], [-0.006, 5.324, 7.836], [-1.543, 2.671, 7.842], [-4.61, 7.983, 7.843], [1.538, 2.676, 7.877], [-3.065, 10.65, 7.878], [1.527, 7.985, 7.907], [-1.589, 13.29, 9.704], [-1.548, 7.948, 9.713], [-0.043, 5.34, 9.713], [3.019, 5.343, 9.732], [-0.014, 10.599, 9.734], [1.593, 2.729, 9.783], [-2.99, 10.671, 9.784], [1.506, 7.972, 9.876], [-4.595, 11.557, 10.338], [-1.48, 11.544, 10.403], [3.104, 3.598, 10.403], [-1.538, 6.216, 10.412], [-0.052, 3.567, 10.431], [-3.088, 8.825, 10.435], [-0.073, 8.859, 10.44], [1.484, 6.161, 10.439], [0.118, 1.718, 11.694], [-4.597, 9.91, 11.7], [-1.677, 8.149, 12.28], [0.067, 5.114, 12.28], [0.461, 9.61, 12.401], [2.397, 6.237, 12.402], [-1.583, 13.293, 12.714], [2.688, 3.288, 13.238], [-1.937, 11.335, 13.241], [-2.041, 5.914, 13.486], [-0.1, 2.88, 13.958], [-3.698, 9.129, 13.956], [0.313, 7.278, 14.315], [-5.096, 11.264, 14.407], [1.482, 5.141, 14.693], [-0.944, 9.364, 14.694], [-2.792, 12.593, 15.361], [-1.263, 4.653, 15.502], [-2.743, 7.23, 15.486], [-0.576, 11.49, 16.225], [1.207, 3.076, 16.303], [-2.876, 10.161, 16.3], [3.505, 4.402, 16.228], [1.061, 5.954, 17.147], [-0.442, 8.586, 17.144], [-5.091, 11.272, 17.184], [-3.227, 8.069, 17.826], [-0.792, 3.792, 17.848], [-2.781, 12.597, 18.063], [-2.013, 5.93, 18.271], [-1.524, 10.554, 18.618], [2.22, 4.04, 18.63], [0.258, 7.24, 19.174], [-4.309, 10.023, 19.284], [0.356, 1.886, 19.326], [2.474, 6.161, 20.134], [-1.908, 8.452, 20.13], [0.214, 4.73, 20.15], [0.46, 9.723, 20.085]]}}], "notes_on_the_results": {"notes": ["the search could add or remove atoms at the chemical potentials given, as if from a reservoir, and the interface energy includes what that gained; had the two crystals been their only source, with pure elements left over, the same cells would give 2.39 J/m², or less if those elements reacted in turn"]}, "run_times": ["structure search with the learned potential PET-MAD (201 atoms): 920 s on 16 vCPUs (AMD EPYC).", "r²SCAN relaxation in our DFT code (201 atoms): 582 s on 16 vCPUs (Intel Xeon).", "r²SCAN single point in our DFT code (201 atoms): 1,149 s on 16 vCPUs (Intel Xeon)."]}